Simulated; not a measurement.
{"formula": "Nb4W3Mn", "space_group": "P4/mmm", "property": "magnetic ground state among collinear orders", "method": {"name": "r²SCAN", "program": "dft", "known_error": "On metals of V to Ni other than oxides and halides in our tests, it told rightly whether a magnet has a net moment or is an antiferromagnet in 82 of 96, made strong magnets' net moments 14% too large on average, and gave moments to 13 of 22 that have no magnetic order. Its competing phases and elements may have used any of our builds. Put on one zero, their energies agreed within 0.13 meV per atom in nine of ten, but about one magnetic run in fifty ended in another state."}, "notes": ["The moments are spins alone, and a site's is that within a sphere whose radius is about 0.4 of its atom's shortest bond.", "A label such as Nb2 counts that element's sites, in the structure's order.", "The values with spin–orbit coupling rest on a further run, with no atom moved and the spins started along c. All the others leave it out.", "Plain r²SCAN's moments in the antiferromagnetic metals that we tested were about right where the measured ones are large, but 1 to 2 μB too high where those are about 2 μB or less. Plain r²SCAN also gives moments, small or large, to many metals that have no magnetic order."], "caution": "Some of these results are doubtful; see the notes after them.", "values": {"magnetic_order": "antiferromagnetic", "kind_of_order_is_decided_in_this_method": true, "net_moment_μB_per_formula_unit": 0.0, "site_moments_μB": {"Nb2": [0.51, -0.51], "W2": [0.03, -0.03], "Mn": [2.59, -2.59]}, "with_spin_orbit": {"sizes_of_spin_moments_μB": {"Nb": {"from": 0.02, "to": 0.5}, "Mn": 2.61}}, "without_it_on_the_same_k_points": {"sizes_of_spin_moments_μB": {"Nb": {"from": 0.01, "to": 0.51}, "Mn": 2.61}}, "list_of_orders": [{"order": "parallel spins on Mn with Nb2 opposed", "energy_meV_per_magnetic_atom": 0}, {"order": "the ground state's order (spins opposed in none of the Mn–Mn pairs at 3.21 Å and all at 12.79 Å)", "energy_meV_per_magnetic_atom": 2.1}, {"order": "spins opposed in 1/4 of the Mn–Mn pairs at 3.21 Å and none at 12.79 Å", "energy_meV_per_magnetic_atom": 100}, {"order": "spins opposed in half of the Mn–Mn pairs at 3.21 Å and none at 12.79 Å", "energy_meV_per_magnetic_atom": 120}]}, "structure": {"cell": {"a": 3.216, "c": 12.751}, "sites": [["Nb", "2g", 0, 0, 0.127], ["Nb", "2g", 0, 0, 0.3783], ["W", "1c", 0.5, 0.5, 0], ["W", "2h", 0.5, 0.5, 0.2543], ["Mn", "1d", 0.5, 0.5, 0.5]], "relaxed_in": "r²SCAN", "starting_structure": "a calculated one from the Alexandria database"}, "ground_state": {"method": "r²SCAN", "program": "dft", "energy_above_hull_meV_per_atom": 54}, "notes_on_the_results": {"notes": ["By their coarse meshes of k-points, the list's energies can be several meV off.", "Spins are parallel out to 11.60 Å, and opposed in all of the Mn–Mn pairs at 12.75 Å and in none at 12.87 Å. The spins form alternating (001) layers, 12.8 Å apart.", "This is the lowest state found from 14 collinear starts. The list's distances and energies, per Mn, are from rougher runs with fewer k-points, on the structure relaxed from parallel spins. With the two compared states relaxed and with the full k-points, this state lies 18.6 meV per Mn below the state whose large Mn spins are parallel. The list leaves out further states, from +126 up."]}}